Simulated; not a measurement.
{"property": "how strain changes a hop's barrier", "host": "bixbyite Sc2O3", "formula": "Sc2O3", "defect": "Zr on a site of Sc paired with a vacancy of Sc", "symbol": "Zr_Sc–v_Sc", "method": "Plane-wave PAW DFT, in a supercell of 160 sites with one k-point away from Γ, Gaussian smearing of 0.01 eV and no symmetry, at 0 K and without vibrations, dispersion or spin–orbit coupling. The starts are the lowest form and the highest saddle of the lowest path for long-range travel that a search with elastic bands had found in r²SCAN, without strain and with an older build. That path keeps the vacancy within 4.8 Å of the guest. r²SCAN relaxed the atoms to 0.005 eV/Å without strain, and to 0.01 at each strain of the series. The saddle, to twice those forces, came from a minimum-mode search that tested its curvature and order once but not its ends, and was mostly followed by relaxations across that mode and our own Newton steps along it. HSE06 and PBEsol each moved the atoms again, without strain. Each method has its own lattice and elastic constants, and its cutoff's middle is 570 eV in r²SCAN, 510 eV in HSE06 and 510 eV in PBEsol. Each relaxed cell was searched for lower electronic states. A strained one starts from the unstrained structure and magnetic order, so another form may come lower under strain. Dipoles come from the stress less the perfect supercell's, averaged over the defect's own symmetry. Charged formation energies have Kumagai and Oba's correction, with r²SCAN's static permittivity and its slope in the strain. Their dipoles take the band edge's own slope, in place of the program's estimated offset. A barrier is a plain difference of energies.", "known_error": "This kind missed its check against measurements. The main methods missed five measured migration volumes, all small, by 93% of their mean size on average. Only one was in a host with a gap, germanium, where r²SCAN has the right sign but over twice the size. No saddle's anisotropy was checked. A migration volume can depend on the supercell's size, mostly in oxides and Ge. In r²SCAN a larger supercell changed 13 of 77 migration volumes by over 10% and 0.5 Å³, with a median of 19% among those. Ten of them were among the 32 in oxides, and two among the five in Ge.", "definitions": "Strain and stress are positive in tension. The conventional cell's a lies along x and its b in the plane of x and y, and tensors are listed as xx, yy, zz, yz, xz and xy. The elastic dipole is minus the formation energy's slope in the strain, with the atoms' chemical potentials fixed. The relaxation volume is that energy's slope in the pressure, where 1 Å³ is 6.24 meV/GPa. It's the crystal's change of volume at a fixed number of sites. An atom's listed neighbours are only its nearest, and may leave out bonds that are over about a tenth longer. So these volumes and the series leave out the new site that a vacancy's atom may take elsewhere, which its formation volume and enthalpy would include. A charged defect's values depend on where its electrons go, and have the Fermi level tied to the valence band's top unless they name the conduction band. Where a strain splits either edge, dipoles and slopes take its mean. The barrier is the saddle's energy over the lowest form's, which needn't lie beside it, and leaves out the defect's formation. The migration dipole is the saddle's less the mean over the lowest form's orientations, and a positive migration volume means that pressure raises the barrier. Under biaxial strain the crystal is a film on the named plane with a free face, and under uniaxial stress a bar along the named direction with free sides, both by linear elasticity. Slopes are for the printed orientation under each equivalent plane or direction. The series takes at each sign the one that lowers the energy most, as if the defect could turn, and does so for the form and the saddle separately, so it gives the easiest copy of this hop, which needn't be enough for long-range travel. The barrier's slopes hold only while a strain splits the lowest form's orientations by less than kT.", "notes": ["Another saddle on the path lay within 0.15 eV of this one, and could become the highest under strain.", "This charge needn't be the stable one at a given Fermi level.", "The series changes the barrier by more than the margin at which the search met another form. No such rival was strained, so at the larger strains this needn't be the barrier to travel."], "host_crystal": {"space_group": "Ia-3", "a_b_c_Å": {"r²SCAN": [9.834, 9.834, 9.834], "HSE06": [9.825, 9.825, 9.825], "PBEsol": [9.788, 9.788, 9.788]}, "volume_per_atom_Å3": {"r²SCAN": 11.89, "HSE06": 11.85, "PBEsol": 11.72}, "bulk_modulus_GPa": {"r²SCAN": 182, "HSE06": 182, "PBEsol": 179}, "elastic_constants_in_r²SCAN_GPa": {"C11": 288, "C12": 129, "C44": 93}, "band_gap_eV": {"r²SCAN": 4.44, "HSE06": 5.71, "PBEsol": 3.86}, "gap_under_pressure_meV_per_GPa": {"r²SCAN": 8.3, "HSE06": 8.1, "PBEsol": 6.1}}, "lowest_form": {"charge": -2, "net_spin_μB": 0, "structure_in_r²SCAN": {"point_group_within_0.1_Å": "1", "in_words": "One Zr has 6 O at 1.98 to 2.21 Å, and lies on a site of Sc, which in the perfect crystal has 6 neighbours at a mean 2.12 Å. A site of Sc, which in the perfect crystal has 6 neighbours at a mean 2.12 Å, is empty, with 6 O at 2.36 to 2.39 Å from its middle.", "nearest_atoms_Å": ["Zr 1.20 0.01 -1.03", "O -0.09 -1.40 -0.52", "O 0.21 1.56 -0.10", "O 0.19 0.88 -2.64", "O 2.33 -0.92 -2.58", "O 2.83 1.26 -0.34", "O 2.47 -1.38 0.11", "O -2.31 1.39 2.60", "O -2.60 -1.58 2.15", "O 0.38 -1.14 2.43", "O -2.76 1.11 -0.38"]}, "Bader_charges_and_volumes_in_r²SCAN": "Zr +2.62 e and 10.5 Å³; the perfect host's O -1.40 e and 14.1 Å³; the perfect host's Sc +2.10 e and 8.6 Å³", "elastic_dipole_eV": {"r²SCAN": [9.7, 10.2, 10.1, 2.4, 3.1, 2.5], "HSE06": [10.3, 10.7, 10.6, 2.4, 3.0, 2.5], "PBEsol": [9.3, 9.9, 9.8, 2.2, 2.9, 2.3]}, "relaxation_volume_Å3": {"r²SCAN": 8.8, "HSE06": 9.3, "PBEsol": 8.6}, "relaxation_volume_with_the_Fermi_level_at_the_conduction_band_Å3": {"r²SCAN": 6.1, "HSE06": 6.7, "PBEsol": 6.7}}, "saddle": {"charge": -2, "net_spin_μB": 0, "structure_in_r²SCAN": {"point_group_within_0.1_Å": "1", "in_words": "One Zr lies between the sites, with 4 O at 1.92 to 2.19 Å. A site of Sc, which in the perfect crystal has 6 neighbours at a mean 2.12 Å, is empty, with 6 O at 2.03 to 2.42 Å from its middle. A site of Sc, which in the perfect crystal has 6 neighbours at a mean 2.12 Å, is empty, with 4 O at 2.06 to 2.19 Å and 2 O at 2.37 to 2.50 Å from its middle. The host's other largest moves are O by 0.44 Å, O by 0.41 Å and Sc by 0.31 Å.", "nearest_atoms_Å": ["Zr 0.32 0.16 -0.37", "O -1.33 -0.63 0.23", "O 1.28 0.00 -2.14", "O -1.40 -0.05 -2.51", "O -1.39 2.18 0.23", "O 1.27 2.02 -0.16", "O 1.11 -1.86 -0.14", "O 1.59 0.08 2.27", "O 1.27 -2.81 2.81", "O -1.17 2.86 -2.63", "O -1.72 -2.73 2.47", "O -1.30 0.28 2.86", "Sc 2.71 -1.45 -1.37"]}, "Bader_charges_and_volumes_in_r²SCAN": "Zr +2.59 e and 11.8 Å³", "elastic_dipole_eV": {"r²SCAN": [11.7, -2.9, 6.1, 5.8, -4.0, 5.6], "HSE06": [13.2, -1.7, 8.2, 5.8, -3.8, 4.9], "PBEsol": [10.7, -3.0, 5.2, 5.6, -4.0, 5.4]}, "relaxation_volume_Å3": {"r²SCAN": 4.3, "HSE06": 5.8, "PBEsol": 3.8}, "relaxation_volume_with_the_Fermi_level_at_the_conduction_band_Å3": {"r²SCAN": 1.7, "HSE06": 3.2, "PBEsol": 1.9}}, "hop": {"largest_moves_between_its_ends": "Zr by (-1.0, 1.2, -1.3) Å", "barrier_eV": {"r²SCAN": 2.93, "HSE06": 3.08, "PBEsol": 2.8}, "migration_dipole_eV": {"r²SCAN": [1.7, -12.9, -3.9, 5.8, -4.0, 5.6], "HSE06": [2.7, -12.2, -2.3, 5.8, -3.8, 4.9], "PBEsol": [1.1, -12.6, -4.4, 5.6, -4.0, 5.4]}, "migration_volume_Å3": {"r²SCAN": -4.4, "HSE06": -3.5, "PBEsol": -4.8}, "slopes_of_the_barrier": {"meV_per_%_of_biaxial_strain": {"(0 0 1)": {"r²SCAN": 77, "HSE06": 76, "PBEsol": 75}, "(0 1 0)": {"r²SCAN": -95, "HSE06": -111, "PBEsol": -83}, "(1 0 0)": {"r²SCAN": 183, "HSE06": 168, "PBEsol": 180}}, "meV_per_%_of_strain_under_uniaxial_stress": {"[1 1 0]": {"r²SCAN": -40, "HSE06": -31, "PBEsol": -38}, "[1 -1 0]": {"r²SCAN": 98, "HSE06": 89, "PBEsol": 95}, "[1 0 -1]": {"r²SCAN": -86, "HSE06": -89, "PBEsol": -81}, "[1 0 1]": {"r²SCAN": 14, "HSE06": 5, "PBEsol": 18}, "[0 1 -1]": {"r²SCAN": 142, "HSE06": 136, "PBEsol": 138}, "[0 1 1]": {"r²SCAN": -3, "HSE06": -8, "PBEsol": -1}}}, "classical_rates_with_an_assumed_prefactor_of_1e13_per_s": {"at_400_°C": {"log10_of_hops_per_s": {"r²SCAN": -8.9, "HSE06": -10.0, "PBEsol": -8.0}, "factor_at_1_GPa_of_pressure": {"r²SCAN": 1.6, "HSE06": 1.5, "PBEsol": 1.7}, "range_of_the_methods_in_decades": 2.0}}}, "agreement_of_the_methods": "Each of the defect's volumes and slopes has 3 methods. Of the 13 that aren't close to zero, they agree on every sign, and their range is a median 10% of the largest size.", "series_in_r²SCAN": {"hydrostatic_pressure": {"volume_change_%": [-1.5, 0.0, 1.5], "pressure_GPa": [2.83, 0.0, -2.64], "lowest_form": {"mean_distance_from_Zr_to_its_6_nearest_O_Å": [2.097, 2.105, 2.113], "mean_distance_from_an_empty_site_of_Sc_to_its_neighbours_Å": [2.354, 2.382, 2.41]}, "saddle": {"mean_distance_from_Zr_to_its_3_nearest_O_Å": [2.015, 2.014, 2.013], "mean_distance_from_an_empty_site_of_Sc_to_its_neighbours_Å": [2.208, 2.232, 2.257]}, "barrier_eV": [2.842, 2.93, 2.992]}, "biaxial_strain_on_(0 0 1)_unless_another_is_named": {"strain_%": [-2.0, -1.0, 0.0, 1.0, 2.0], "stress_GPa": [-6.42, -3.11, 0.0, 2.92, 5.64], "volume_change_per_unit_strain": 1.1, "lowest_form": {"plane": ["(0 1 0)", "(0 1 0)", null, "(1 0 0)", "(1 0 0)"], "mean_distance_from_Zr_to_its_6_nearest_O_Å": [2.098, 2.101, 2.105, 2.113, 2.12], "mean_distance_from_an_empty_site_of_Sc_to_its_neighbours_Å": [2.34, 2.361, 2.382, 2.403, 2.424]}, "saddle": {"plane": ["(1 0 0)", "(1 0 0)", null, "(0 1 0)", "(0 1 0)"], "mean_distance_from_Zr_to_its_3_nearest_O_Å": [2.028, 2.022, 2.014, 2.012, 2.009], "mean_distance_from_an_empty_site_of_Sc_to_its_neighbours_Å": [2.193, 2.211, 2.232, 2.252, 2.273]}, "barrier_eV": [2.53, 2.738, 2.93, 2.83, 2.708]}, "uniaxial_stress_along_[1 1 0]_unless_another_is_named": {"strain_%": [-1.0, 0.0, 1.0], "stress_GPa": [-2.34, 0.0, 2.25], "volume_change_per_unit_strain": 0.42, "lowest_form": {"direction": ["[1 0 -1]", null, "[1 0 1]"], "mean_distance_from_Zr_to_its_6_nearest_O_Å": [2.105, 2.105, 2.108], "mean_distance_from_an_empty_site_of_Sc_to_its_neighbours_Å": [2.375, 2.382, 2.392]}, "saddle": {"direction": ["[0 1 -1]", null, "[1 0 -1]"], "mean_distance_from_Zr_to_its_3_nearest_O_Å": [2.018, 2.014, 2.016], "mean_distance_from_an_empty_site_of_Sc_to_its_neighbours_Å": [2.224, 2.232, 2.24]}, "barrier_eV": [2.828, 2.93, 2.878]}}, "run_times": ["r²SCAN relaxation and search for lower states of the perfect supercell, in the DFT code (160 atoms): 311 s on 8 vCPUs (AMD EPYC).", "r²SCAN relaxation and search for lower states, in the DFT code (159 atoms): 336 s on 8 vCPUs (AMD EPYC 9755).", "r²SCAN relaxations and searches for lower states under strain of the perfect supercell, in the DFT code, 6 runs (160 atoms): 413 to 1,122 s each on 8 vCPUs (AMD EPYC).", "r²SCAN relaxations and searches for lower states under strain, in the DFT code (159 atoms): 2,712 s on 8 vCPUs (AMD EPYC 9755).", "r²SCAN saddle search and search for lower states, in the DFT code (159 atoms): 1,287 s on 8 vCPUs (AMD EPYC 9755).", "r²SCAN saddle searches and searches for lower states under strain, in the DFT code (159 atoms): 3,423 s on 8 vCPUs (AMD EPYC 9755).", "HSE06 relaxation and search for lower states of the perfect supercell, in the DFT code (160 atoms): 33 s on one H200.", "HSE06 relaxation and search for lower states, in the DFT code (159 atoms): 41 s on one H100.", "HSE06 saddle search and search for lower states, in the DFT code (159 atoms): 35 s on one H100.", "PBEsol relaxation and search for lower states of the perfect supercell, in the DFT code (160 atoms): 114 s on 8 vCPUs (AMD EPYC).", "PBEsol relaxation and search for lower states, in the DFT code (159 atoms): 155 s on 8 vCPUs (AMD EPYC 9755).", "PBEsol saddle search and search for lower states, in the DFT code (159 atoms): 227 s on 8 vCPUs (AMD EPYC 9755)."]}